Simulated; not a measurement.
{"reaction": "SnCl3(NH2) → SnCl3 + NH2", "what": "Loss of NH2 from amidotrichlorotin as a radical, in the gas", "ligands": {"NH2": "amido"}, "about": "Each species is calculated as one uncharged molecule in vacuum, in its lowest form found, whatever its form in a real solid, liquid or vapour. Molecules are chosen to fill series, and some have never been made.", "series": ["Loss of NH2 from MCl3(NH2) as a radical, in the gas", "Loss of X from SnCl3X as a radical, in the gas", "Loss of NH2 from Sn(NH2)Z3 as a radical, in the gas", "Loss of NH2 from Sn(NH2)ₙCl₄₋ₙ as a radical, in the gas"], "method": {"program": "The DFT code, in Gaussian basis sets, with all electrons and scalar relativity (X2C).", "structures": "Shapes, conformers and spins were searched with the learned potential OrbMol-v2. The lowest few of each spin were then relaxed in PBE0-D3(BJ), which also gave the harmonic vibrations. That used x2c-TZVPPall on C and H, and the energies' basis on other atoms.", "energies": "Single points on those structures, each with a search for lower electronic states, in x2c-TZVPPall (quadruple zeta from K on) with added diffuse functions, and with no counterpoise correction. Open shells are unrestricted, and so is a singlet where that lowers it. Each species has the spin that is lowest in ωB97M-V, which is the main method. ωB97M(2) is a double hybrid.", "CCSD(T)": "On restricted Hartree–Fock orbitals, in x2c-TZVPPall, plus MP2's change on going to x2c-QZVPPall with added diffuse functions. Hf to Hg instead have cc-pwCVTZ-PP and cc-pwCVQZ-PP, with core potentials. The valence is correlated, with any shells just under it, and the rest is frozen. It isn't extrapolated to a complete basis.", "thermal_terms": "An ideal gas at 1 bar, of rigid rotors with PBE0-D3(BJ)'s unscaled harmonic vibrations. The entropy of modes under about 100 cm⁻¹ is damped by Grimme's formula. Only one conformer counts, so entropies and free energies of floppy molecules are rough. All the methods share these terms, and the spin–orbit shift.", "charges_and_bond_orders": "Intrinsic charges and spin populations come from the DFT code's own form of intrinsic atomic orbitals, and bond orders are Wiberg–Mayer indices in similar orbitals.", "spin_orbit_coupling": "Its shift is that of self-consistent two-component PBE0, in a triple-zeta basis with spin–orbit core potentials on heavy atoms. A light degenerate radical has its first-order lowering instead, and a free F, Cl or Br atom has its hydride's shift plus that lowering (an atom's from the DFT code's built-in PBE atom)."}, "check_against_measurements": "This reaction counts as unchecked, as the check had too few cases like it. On 36 measured main-group bond enthalpies (nearly all to H, halogens or alkyls, and none of them to Ga or In), ωB97M-V is off by a mean of 10 kJ/mol (3.1%), and passes the marks that were set beforehand.", "check_of_the_search": "Of 139 random reactions that were searched again, with 2.5 times the effort and other random starts, 0 of 263 species and 2 of 32 saddles came out over 4 kJ/mol lower. The largest fall in a barrier was 41 kJ/mol (13%). The reaction enthalpies moved by a mean of 0.1 kJ/mol (0.04%). That leaves out 1 whose repeat hadn't ended.", "products_less_reactants": {"enthalpy_at_298_K_kJ_per_mol": {"ωB97M-V": 298.6, "PBE0-D3(BJ)": 285.2, "r²SCAN-D4": 274.1, "ωB97M(2)": 307.9, "CCSD(T)": 302.2}, "agreement": "The 5 values agree on its sign. They span 34 kJ/mol, or 11% of ωB97M-V's.", "its_parts_kJ_per_mol": {"ωB97M-V electronic energy": 312.3, "spin–orbit shift": -0.2, "PBE0-D3(BJ) zero-point energy": -17.3, "heating to 298 K": 3.8}, "PBE0-D3(BJ)_entropy_at_298_K_J_per_mol_K": 150, "ωB97M-V_Gibbs_energy_at_1_bar_kJ_per_mol": {"298 K": 254, "500 K": 223, "700 K": 192}, "D3(BJ)_dispersion's_part_of_PBE0's_value_kJ_per_mol": 6.4}, "the_broken_bond_in_PBE0-D3(BJ)": {"ligand": "NH2", "distances_Å": {"Sn–N": 1.997}, "bond_order": 0.87, "relaxed_force_constant_N_per_m": 282, "ligand's_intrinsic_charge_e": -0.31, "ligand's_Bader_charge_e": -0.45, "electronic_energy_to_part_the_unrelaxed_fragments_kJ_per_mol": 301, "their_relaxation_afterwards_kJ_per_mol": {"the rest": -2, "the ligand": -2}}, "ceilings_on_the_rate": {"method": "A rough ceiling, as no path was searched: the equilibrium constant, times the rate at which the two products would rejoin if every collision of hard spheres 5 Å across did so, and at most kT/h. A barrier to rejoining, a change of spin or the need to line up makes the real rate lower, perhaps by powers of ten. It's the forward rate alone, in the high-pressure limit, so a small molecule at a reactor's pressure can be far slower, and a surface far faster. The rates aren't checked against measurements, and an error of 10 kJ/mol changes one 8-fold at 300 °C. The methods share their entropies, whose error can be tenfold too, and isn't in the spread.", "200 °C": {"log10_of_the_rate_per_s": {"ωB97M-V": -15.1, "PBE0-D3(BJ)": -13.6, "r²SCAN-D4": -12.4, "ωB97M(2)": -16.1, "CCSD(T)": -15.5}, "spread_across_methods_in_powers_of_ten": 3.7, "in_ωB97M-V": {"set_by": "the products' parting", "ΔH_kJ_per_mol": 298, "log10_of_the_prefactor_of_exp(−ΔH/RT)_per_s": 17.8}}, "300 °C": {"log10_of_the_rate_per_s": {"ωB97M-V": -9.3, "PBE0-D3(BJ)": -8.1, "r²SCAN-D4": -7.1, "ωB97M(2)": -10.2, "CCSD(T)": -9.7}, "spread_across_methods_in_powers_of_ten": 3.1, "in_ωB97M-V": {"set_by": "the products' parting", "ΔH_kJ_per_mol": 297, "log10_of_the_prefactor_of_exp(−ΔH/RT)_per_s": 17.7}}, "400 °C": {"log10_of_the_rate_per_s": {"ωB97M-V": -5.3, "PBE0-D3(BJ)": -4.3, "r²SCAN-D4": -3.4, "ωB97M(2)": -6.1, "CCSD(T)": -5.6}, "spread_across_methods_in_powers_of_ten": 2.6, "in_ωB97M-V": {"set_by": "the products' parting", "ΔH_kJ_per_mol": 296, "log10_of_the_prefactor_of_exp(−ΔH/RT)_per_s": 17.6}}}, "species": [{"species": "SnCl3(NH2)", "name": "amidotrichlorotin", "formula": "H2Cl3NSn", "spin": "singlet", "starts_relaxed": {"by the learned potential": 24, "by DFT, until clearly higher": 4}, "in_PBE0-D3(BJ)": {"bonds_to_the_centre": [{"ligand": "Cl", "count": 1, "distances_Å": {"Sn–Cl": 2.312}, "bond_order": 0.8, "relaxed_force_constant_N_per_m": 229, "ligand's_intrinsic_charge_e": -0.37}, {"ligand": "Cl", "count": 2, "distances_Å": {"Sn–Cl": 2.297}, "bond_order": 0.85, "relaxed_force_constant_N_per_m": 243, "ligand's_intrinsic_charge_e": -0.35}, {"ligand": "NH2", "count": 1, "distances_Å": {"Sn–N": 1.997}, "bond_order": 0.87, "relaxed_force_constant_N_per_m": 282, "ligand's_intrinsic_charge_e": -0.31}], "angles_degrees": {"Cl–Sn–Cl": [107, 110], "Cl–Sn–N": [108, 116]}, "centre's_charge_e": {"intrinsic": 1.38, "Bader": 2.09}, "dipole_moment_D": 2.46, "highest_filled_level_eV": -8.63, "orbital_gap_eV": 6.19, "zero_point_energy_kJ_per_mol": 76.0, "entropy_at_298_K_J_per_mol_K": 393, "strongest_harmonic_infrared_bands_[cm⁻¹,km/mol]": [[388, 62], [398, 69], [560, 129], [671, 35], [3539, 33]], "atoms_Å": "Sn 0.000 0.000 0.000; Cl 1.933 0.566 1.136; Cl -1.257 1.912 -0.206; Cl -1.106 -1.552 1.283; N 0.264 -0.766 -1.825; H 0.830 -1.606 -1.812; H 0.695 -0.105 -2.460"}}, {"species": "SnCl3", "name": "tin trichloride", "formula": "Cl3Sn", "spin": "doublet", "⟨S²⟩_in_ωB97M-V": 0.755, "starts_relaxed": {"by the learned potential": 16, "by DFT, until clearly higher": 3}, "in_PBE0-D3(BJ)": {"bonds_to_the_centre": [{"ligand": "Cl", "count": 3, "distances_Å": {"Sn–Cl": 2.331}, "bond_order": 0.89, "relaxed_force_constant_N_per_m": 207, "ligand's_intrinsic_charge_e": -0.33}], "angles_degrees": {"Cl–Sn–Cl": [108]}, "centre's_charge_e": {"intrinsic": 1.0, "Bader": 1.58}, "centre's_intrinsic_spin_population": 0.59, "dipole_moment_D": 1.97, "highest_filled_level_eV": -7.72, "orbital_gap_eV": 2.65, "zero_point_energy_kJ_per_mol": 8.3, "entropy_at_298_K_J_per_mol_K": 348, "strongest_harmonic_infrared_bands_[cm⁻¹,km/mol]": [[118, 6], [345, 10], [366, 146]], "atoms_Å": "Sn 0.000 0.000 0.000; Cl -1.473 1.237 1.317; Cl 0.089 1.012 -2.099; Cl 2.119 0.175 0.958"}}, {"species": "NH2", "name": "aminyl radical", "formula": "H2N", "smiles": "[NH2]", "spin": "doublet", "⟨S²⟩_in_ωB97M-V": 0.753}], "run_times": ["search over shapes, conformers and spins, with the learned potential OrbMol-v2, 3 runs (3 to 7 atoms): 13 to 32 s each on 4 vCPUs (AMD EPYC).", "PBE0-D3(BJ) relaxations and vibrations, in the DFT code, 3 runs (3 to 7 atoms): 11 to 426 s each on 4 vCPUs (AMD EPYC).", "single points in four functionals, with PBE0's charges and bond orders, in the DFT code, 3 runs (3 to 7 atoms): 13 to 80 s each on 4 vCPUs (AMD EPYC).", "PBE0 single points without and with spin–orbit coupling, in the DFT code, 3 runs (3 to 7 atoms): 6 to 43 s each on 4 vCPUs (AMD EPYC).", "CCSD(T) in a triple-zeta basis, and MP2 in a quadruple-zeta one, in the DFT code (7 atoms): 26 s on 16 vCPUs (AMD EPYC).", "CCSD(T) in a triple-zeta basis, and MP2 in a quadruple-zeta one, in the DFT code (4 atoms): 57 s on 8 vCPUs (AMD EPYC).", "CCSD(T) in a triple-zeta basis, and MP2 in a quadruple-zeta one, in the DFT code (3 atoms): 6 s on 4 vCPUs (AMD EPYC).", "PBE0-D3(BJ) single points of the two unrelaxed fragments, in the DFT code (4 atoms): 9 s on 4 vCPUs (AMD EPYC)."]}